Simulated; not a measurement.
{"formula": "Ba3CaIr2O9", "space_group": "P-3m1", "property": "Raman spectrum", "method": {"name": "harmonic modes at Γ, from force constants by displacements in r²SCAN", "program": "The DFT code, with our own scripts for the modes and their symmetries", "known_error": "In our tests on 8 metals, half of 23 measured Raman lines were met within 2.1%, but three were 13 to 15% off."}, "notes": ["Only a few kinds of bond are examined in naming a mode's motion, so it may also stretch others.", "The lines' areas aren't calculated.", "Scattering by magnons is left out.", "The k-points can move a metal's low modes far: in our tests a denser mesh raised one by half in one metal, and made a large imaginary one real in another.", "The values leave out spin–orbit coupling.", "The remaining notes are on the crystal's structure and ground state.", "Without a U, r²SCAN can turn an insulating oxide or halide with moments into a metal.", "The magnetic orders were compared without spin–orbit coupling, which is strong on Ir, and can change which is lowest.", "r²SCAN can give a metal moments that are too large, or that the real one lacks, and can choose the wrong order."], "caution": "Some of these results are doubtful; see the notes after them.", "structure": {"cell": {"a": 5.826, "c": 7.165}, "sites": [["Ba", "1a", 0, 0, 0], ["Ba", "2d", "1/3", "2/3", 0.3349], ["Ca", "1b", 0, 0, 0.5], ["Ir", "2d", "1/3", "2/3", 0.8416], ["O", "3e", 0.5, 0, 0], ["O", "6i", 0.1787, 0.8213, 0.6861]], "relaxed_in": "r²SCAN", "starting_structure": "a calculated one from the Materials Project"}, "values": {"lines_allowed_by_symmetry": 9, "strongest_line_cm-1": null, "strongest_line_percent_of_area": null, "strongest_line_efficiency_1e-9_per_cm_per_sr": null, "total_efficiency_1e-9_per_cm_per_sr": null, "lines": [{"frequency_cm-1": 95, "symmetry": "A1g", "kinetic_energy_and_motion": "Ba 97%"}, {"frequency_cm-1": 100, "symmetry": "Eg", "kinetic_energy_and_motion": "Ba 92%"}, {"frequency_cm-1": 148, "symmetry": "Eg", "kinetic_energy_and_motion": "Ir 50%, O 42%"}, {"frequency_cm-1": 194, "symmetry": "A1g", "kinetic_energy_and_motion": "Ir 85%"}, {"frequency_cm-1": 265, "symmetry": "Eg", "kinetic_energy_and_motion": "O 66%, Ir 34%"}, {"frequency_cm-1": 341, "symmetry": "Eg", "kinetic_energy_and_motion": "O 94%"}, {"frequency_cm-1": 396, "symmetry": "A1g", "kinetic_energy_and_motion": "O 91%"}, {"frequency_cm-1": 628, "symmetry": "Eg", "kinetic_energy_and_motion": "O 96%; stretches Ir–O"}, {"frequency_cm-1": 772, "symmetry": "A1g", "kinetic_energy_and_motion": "O 97%; stretches Ir–O"}], "optical_modes_by_where_symmetry_allows_them": {"Raman": "4A1g + 5Eg", "infrared": "7A2u + 9Eu", "neither Raman nor infrared": "2A1u + A2g"}}, "ground_state": {"method": "r²SCAN", "program": "dft", "energy_above_hull_meV_per_atom": 2, "magnetic_order": "antiferromagnetic", "kind_of_order_is_decided_in_this_method": false}, "notes_on_the_results": {"notes": ["In r²SCAN the crystal has no gap, so any laser would be in resonance.", "A separate calculation of its harmonic spectrum, by frozen waves, found no imaginary mode at its own wavevectors.", "The remaining notes are on the crystal's structure and ground state.", "The magnetic order is undecided, since the lowest states are too close to rank with confidence.", "The Ir ions lie on a symmetry axis and, by a rough count from the net moment, may have their d level partly filled, and no run started from a Jahn–Teller distortion that alternates from ion to ion. So r²SCAN could have missed a gap that needs such a distortion, or an order of the orbitals or charges.", "Spin–orbit coupling takes the ground state's density of states at the Fermi level from 0.16 to 0.21 per eV per atom.", "By the formula's charges, its Ir has four 5d electrons, and in an octahedron spin–orbit coupling usually leaves such an ion with no moment (J = 0). So the real crystal may well have no moments on Ir, and no order of them. In our tests K₂OsBr₆ and Ba₂YIrO₆ kept their moments even with the coupling, though both are really non-magnetic (Warzanowski et al., doi:10.1103/PhysRevB.108.125120, 2023; and Hammerath et al., arXiv:1707.06027, 2017)."]}, "run_times": {"this_property": ["r²SCAN finite-difference Γ-point phonons with their ground state (30 atoms, 243 k-points, spin-polarised): 69 min on 16 vCPUs (AMD EPYC)."]}}